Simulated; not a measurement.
{"formula": "BaNi6Ga4", "space_group": "P-6m2", "property": "electric field gradients and quadrupole couplings", "method": {"name": "r²SCAN", "program": "our DFT code", "known_error": "In our tests on 74 crystals, 83 quadrupole couplings of various elements lay typically 10% from the measured ones, and within 25% four times in five, though small ones can be far off."}, "notes": ["The gradients are for atoms at rest. Vzz is the tensor's principal value of largest size. A coupling is the size of eQVzz/h, for the isotope's tabulated quadrupole moment Q (Stone, IAEA, INDC(NDS)-0833, 2021). A site's number counts its element's sites in the structure's order."], "caution": "Some of these results are doubtful; see the notes after them.", "structure": {"cell": {"a": 6.938, "c": 3.838}, "sites": [["Ba", "1a", 0, 0, 0], ["Ni", "3j", 0.5341, 0.4659, 0], ["Ni", "3k", 0.2122, 0.7878, 0.5], ["Ga", "1c", "1/3", "2/3", 0], ["Ga", "3k", 0.7951, 0.2049, 0.5]], "relaxed_in": "r²SCAN", "starting_structure": "a guess, made by putting other elements into a known structure and scaling its cell"}, "values": {"sites": {"Ba": {"Vzz_1e21_V_per_m2": 5.81, "asymmetry": 0.0, "isotope": "137Ba", "quadrupole_coupling_size_MHz": 33.2, "highest_NQR_line_MHz": 16.6}, "Ni1": {"Vzz_1e21_V_per_m2": 0.56, "asymmetry": 0.44, "isotope": "61Ni", "quadrupole_coupling_size_MHz": 2.2, "highest_NQR_line_MHz": 1.14}, "Ni2": {"Vzz_1e21_V_per_m2": 2.18, "asymmetry": 0.67, "isotope": "61Ni", "quadrupole_coupling_size_MHz": 8.55, "highest_NQR_line_MHz": 4.58}, "Ga1": {"Vzz_1e21_V_per_m2": -2.75, "asymmetry": 0.0, "Vzz_axis": "along c", "isotope": "69Ga", "quadrupole_coupling_size_MHz": 11.4, "highest_NQR_line_MHz": 5.69}, "Ga2": {"Vzz_1e21_V_per_m2": 5.05, "asymmetry": 0.29, "Vzz_axis": "at right angles to c", "isotope": "69Ga", "quadrupole_coupling_size_MHz": 20.9, "highest_NQR_line_MHz": 10.6}}}, "ground_state": {"method": "r²SCAN", "program": "our DFT code", "energy_above_hull_meV_per_atom": 140, "magnetic_order": "none"}, "notes_on_the_results": {"notes": ["By Löwdin's projections, Ga1's p orbital along the axis of Vzz holds 0.89 electrons, and the two across it 0.87 each on average; Ga2's p orbital along the axis of Vzz holds 0.70 electrons, and the two across it 0.84 each on average. These counts move charge from anions to cations, so they compare only between sites with like neighbours, and to about 0.03 electron. In our tests an imbalance of under 0.2 electron followed the gradient poorly.", "The gradient at Ni1 and Ni2 is less sure than the known error says. In our repeats of gradients over 0.3 × 10²¹ V/m² that passed our other checks, our DFT code's and VASP's sizes differed by over a quarter at 17 of 48 sites of Ni and 12 of 44 of Ir, against 4% of all others.", "At Ba, Ni1 and Ni2, a coarser mesh of k-points may change the gradient by up to a quarter, or by 0.04 × 10²¹ V/m² where it is small."]}, "run_times": {"this_property": ["Our DFT code, r²SCAN single point with electric field gradients, 2 runs (11 atoms): 62 s (637 k-points) and 1.8 min (1,377 k-points) on 4 vCPUs (Intel Xeon).", "Our DFT code, r²SCAN single point (11 atoms, 637 k-points): 71 s on 4 vCPUs (Intel Xeon).", "Together these used 16 vCPU-minutes."]}}